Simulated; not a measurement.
{"formula": "Ba(N3)Br", "space_group": "P2_1/m", "property": "Bader charges", "method": {"name": "r²SCAN, with Bader's analysis of the density", "program": "our DFT code", "known_error": "In our tests on over 100 crystals, our DFT code's and VASP's mean charges of an element differed by 0.01 e in the median, and by about 0.3 e at most, in perchlorates, where our DFT code's match a calculation with all the electrons."}, "notes": ["Sites are numbered by element in the order of the structure's list, and are given only where an element's atoms differ by 0.05 e or more.", "A Bader charge is not an oxidation state: in a salt it's usually smaller, and in an alloy it also counts how the atoms share the space.", "Our own script averages the atoms' charges, and gives any maximum of the density on a bond between two like atoms of a non-metal or metalloid to those atoms.", "The remaining notes are on the crystal's structure and ground state.", "r²SCAN makes azides too stable beside N₂. So an azide can seem stable though the real one would release energy by giving off N₂.", "The gap in r²SCAN is typically 20 to 30% too narrow, by our tests."], "structure": {"cell": {"a": 5.712, "b": 4.57, "c": 8.107, "beta": 101}, "sites": [["Ba", "2e", 0.1812, 0.25, 0.2503], ["N", "2e", 0.1438, 0.25, 0.8825], ["N", "2e", 0.3472, 0.25, 0.8713], ["N", "2e", 0.5482, 0.25, 0.8618], ["Br", "2e", 0.7361, 0.25, 0.4457]], "relaxed_in": "r²SCAN", "starting_structure": "a calculated one, made by putting other elements into a structure from the Materials Project or the Crystallography Open Database and relaxing it with the learned potential PET-OMat"}, "values": {"mean_charges_e": {"Ba": 1.62, "N": -0.28, "Br": -0.76}, "charges_of_unlike_sites_e": {"N1": -0.37, "N2": -0.22, "N3": -0.26}, "mean_basin_volumes_Å3": {"Ba": 25.8, "N": 14.3, "Br": 35.2}}, "ground_state": {"method": "r²SCAN", "program": "our DFT code", "energy_above_hull_meV_per_atom": 30, "magnetic_order": "none"}, "run_times": {"this_property": ["Our DFT code, r²SCAN single point with Bader charges (10 atoms, 200 k-points): 16 s on 4 vCPUs (Intel Xeon)."]}}